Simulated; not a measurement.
{"formula": "Sc6NiRu2", "space_group": "Fmmm", "property": "orbital make-up of the electronic states", "method": {"name": "r²SCAN, with Löwdin's projections of the states", "program": "our DFT code", "known_error": "In our tests on 61 crystals, our DFT code and VASP agreed within 0.05 eV on a centre and 1 point on a share nine times in ten, but another choice of orbitals often changes a share by 10 to 60% of itself, and typically moves a centre by 0.1 eV, or by 0.3 for an early metal's d and 0.7 for a metal's p."}, "notes": ["Our DFT code projects the states on free atoms' orbitals, made orthogonal by Löwdin's method, and our own script averages over energy, so counts and shares are approximate.", "A shell's centre is the mean energy of the middle 80% of its filled states, over all its element's atoms, and its marks are the means around their 10% and 90% points. Its count includes its share of the bonds, so a formally empty shell has one too.", "Energies are from the Fermi level, and states are counted down to −12 eV, or −17 for Sc 3d. A shell may have gaps between its marks, so its centre is a mean and needn't be a level. Weight in a distant band can pull a mark far out, and the centre too.", "Densities of states are of both spins, and are converged to about 5%, except beside narrow peaks and in dips. Those at the Fermi level are averaged over about 0.1 eV, so beside a steep edge they take in its tail.", "The rest of the states lies in shells that aren't named, such as most elements' outer s, or in no orbital, as between the atoms. Most metals' empty p shells aren't projected on, so their neighbours' counts and shares take in part of that weight.", "The d shell of Sc is wide enough to take in part of the neighbours' states, so its weight in the filled states and at the Fermi level can be too high.", "The remaining notes are on the crystal's structure and ground state.", "r²SCAN can give a metal moments that are too large, or that the real one lacks, and can choose the wrong order."], "structure": {"cell": {"a": 4.533, "b": 11.455, "c": 13.603}, "sites": [["Sc", "8h", 0, 0.3656, 0], ["Sc", "16m", 0, 0.1342, 0.1667], ["Ni", "4a", 0, 0, 0], ["Ru", "8i", 0, 0, 0.3347]], "relaxed_in": "r²SCAN", "starting_structure": "a calculated one from the Alexandria database"}, "values": {"filled_shells": {"Sc 3d": {"electrons_per_atom": 1.8, "centre_eV": -1.85, "lower_mark_eV": -3.4, "upper_mark_eV": -0.4}, "Ni 3d": {"electrons_per_atom": 8.8, "centre_eV": -2.56, "lower_mark_eV": -3.5, "upper_mark_eV": -1.6}, "Ru 4d": {"electrons_per_atom": 7.5, "centre_eV": -2.49, "lower_mark_eV": -3.5, "upper_mark_eV": -1.5}}, "states_at_the_fermi_level_per_eV_per_atom": 0.38, "mean_states_per_eV_per_atom_in_ranges_from_the_fermi_level": {"−1.5 to 0 eV": 0.62, "−0.3 to 0 eV": 0.45, "0 to 0.3 eV": 0.83, "0 to 1.5 eV": 1.13}, "shares_at_the_fermi_level_percent": {"Sc 3d": 65, "Ru 4d": 8, "Ni 3d": 7, "the rest": 20}, "states_at_the_fermi_level_per_eV_per_atom_of_its_element": {"Sc 3d": 0.36, "Ni 3d": 0.23, "Ru 4d": 0.14}}, "ground_state": {"method": "r²SCAN", "program": "our DFT code", "energy_above_hull_meV_per_atom": 38, "magnetic_order": "ferromagnetic"}, "notes_on_the_results": {"notes": ["Within 1.5 eV of the Fermi level the density of states, per eV and atom and averaged over about 0.1 eV, is highest (1.71) at +0.70 eV. Within 1.5 eV of the Fermi level it is lowest (0.36) at −0.05 eV."]}, "run_times": {"this_property": ["Our DFT code, r²SCAN single point with density of states (9 atoms, 9×9×9 k-mesh, 16×16×16 k-mesh for the density of states, spin-polarised): 1.8 min on 16 vCPUs (AMD EPYC)."]}}